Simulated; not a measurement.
{"material": "amorphous SiO₂/largely crystalline HfO₂ with an oxide layer of 75% Pb and 25% Sm", "family": "dipole layers between amorphous silica and largely crystalline hafnia", "design": {"dopant": "Pb", "codopant": "Sm", "share": 25}, "added_cations_1e14_per_cm2": {"Pb": 5.44, "Sm": 1.81}, "method": "Learned potentials made this structure. NEP89 quenched the two films, and PET-MAD relaxed them, and then, with every mass set to 25 u, melted the middle of the stack at 5000 K, held it at 3200 K for 4.5 ps, cooled it to 1400 K in 9 ps and then to 100 K, and relaxed it. r²SCAN in our DFT code at 500 eV (PAW, Γ point, dipole correction) then relaxed it for up to 12 steps, towards 0.12 eV/Å. Atoms tagged 0 stayed where the potentials put them, and those tagged 2 moved as one body. The undoped stacks' and crystalline oxides' values were calculated beforehand in our DFT code, with the same PAW files. A threshold shift is the vacuum step of a blank, which is the same stack with a layer of HfO₂, less this stack's. The learned potential is poor for open 4f shells, so it melted Y in place of Sm, and only the DFT relaxation tells the two apart. There Sm is trivalent, with its 4f electrons held in the core, so their levels are left out of the gap.", "check_against_measurements": "This method missed its check: for six elements, differences between mean shifts were 0.32 V off, where 0.25 was allowed and predicting no change gives 0.44. That supports a large change's direction, and not its size. The other quantities are unchecked. No measured shift was compared for Pb. No measured shift was compared for Sm.", "limits": "There is no silicon channel, gate metal or fixed charge, and the layer was put at the interface by hand. The potentials have no explicit long-range electrostatics. PET-MAD's energies favour large dipoles more than r²SCAN's do, so it probably exaggerates differences between layers. The slab's free faces can set its gap. The melt's height is fixed by an assumed volume for each oxide, which the added thickness mostly repeats.", "note": "This is one small glass. Its step scatters from glass to glass by 0.6 to 1.2 V, depending on the layer, so only the mean of many is a prediction. A state's shares are as our DFT code divides it among the atoms, and another division would give other shares.", "caution": "Some of these results are doubtful; see the notes after them.", "zero_of_the_shifts": "The blank only adds HfO₂ to HfO₂, which should shift nothing, yet its vacuum step lies 0.26 ± 0.05 V from that of the stack with no layer, for an unknown cause. So the zero of these shifts is unsure by about that much, and those from the blank were mostly more negative than the measured ones.", "threshold_shift_of_all_cells_V": {"mean": -0.701, "standard_error": 0.072, "cells": 126, "mean_from_the_stack_with_no_layer": -0.436}, "r2SCAN": {"vacuum_step_hafnia_less_silica_eV": -0.543, "slab_gap_eV": 3.365, "highest_filled_state_shares": {"O": 0.69, "Si": 0.0, "Hf": 0.05, "Pb": 0.25, "Sm": 0.01}, "lowest_empty_state_shares": {"O": 0.44, "Si": 0.01, "Hf": 0.09, "Pb": 0.46, "Sm": 0.01}, "threshold_shift_V": -1.456, "largest_force_left_eV_per_angstrom": 0.107, "dopants": {"Pb": {"effective_coordination_number": 4.06, "oxygen_bond_angstrom": 2.382, "share_of_its_oxygens_on_Si": 0.17, "share_of_its_oxygens_on_Hf": 0.83}, "Sm": {"effective_coordination_number": 4.44, "oxygen_bond_angstrom": 2.258, "share_of_its_oxygens_on_Si": 0.38, "share_of_its_oxygens_on_Hf": 0.5}}, "Si_O_Si_bridges": 45, "oxygens_on_one_Si": 6, "O_O_bonds": 0}, "HSE06_on_that_structure": {"vacuum_step_hafnia_less_silica_eV": -0.599, "slab_gap_eV": 4.063}, "structure_from_the_learned_potentials": {"cell_angstrom": [10.5, 10.5, 30.0], "elements": "O O O O Si O O Si O O O Si O O Si O O Si O O O O O O O O O O Si O Si O Si O O Si O Si O O O O Si O Si O O Si O O Si Si Si O O Si O O O O O Si Si O Si Si O Si Si Si O O O O O O O O O O O Hf Hf O Hf Hf O O O O O O O O O O O O O Hf O Hf O Hf O O O Hf O O O O Hf O O O O O Hf O Hf O Hf Hf Hf Hf Hf Hf Hf Hf O O O Hf Hf O O Hf O O O Hf O Hf O Pb O O Sm O Pb Pb O Pb Sm Pb O Pb O O O", "tags": "10111101010011110011001101001001100010001001010101010111000000010100100111211111222121211122212122222212121112221111221211211111212212222222111211111111111111111", "positions_angstrom": [[1.021, 1.993, 10.058], [8.316, 8.392, 5.651], [4.91, 3.935, 11.937], [1.078, 0.043, 12.638], [1.357, 0.148, 14.258], [8.539, 4.96, 12.936], [6.318, 6.711, 5.473], [5.119, 2.296, 11.971], [1.421, 1.264, 5.726], [6.739, 0.283, 10.22], [6.534, 1.057, 6.151], [5.37, 5.598, 6.164], [4.56, 9.353, 10.559], [4.386, 5.038, 9.7], [8.663, 8.702, 11.665], [0.002, 2.877, 12.379], [9.181, 1.003, 5.793], [1.27, 0.757, 9.023], [7.997, 10.002, 12.388], [9.074, 1.262, 10.915], [0.269, 9.429, 5.927], [5.67, 9.144, 5.959], [8.088, 7.378, 12.438], [3.296, 7.416, 9.359], [2.613, 5.385, 7.767], [6.708, 5.557, 11.046], [7.86, 4.992, 8.329], [8.038, 2.604, 7.509], [5.122, 5.322, 11.106], [3.978, 0.631, 5.927], [2.709, 4.539, 6.383], [9.159, 6.036, 10.422], [3.706, 7.993, 10.829], [3.137, 3.019, 6.68], [5.168, 0.045, 8.225], [8.206, 8.943, 8.551], [1.271, 9.952, 9.981], [0.126, 0.5, 6.31], [1.202, 4.577, 5.791], [2.591, 0.856, 8.097], [1.78, 1.673, 14.617], [9.595, 8.329, 7.973], [6.825, 8.054, 6.234], [4.473, 6.759, 11.619], [2.78, 1.459, 6.596], [4.619, 1.558, 10.566], [8.992, 4.563, 5.989], [8.149, 5.875, 11.696], [10.44, 6.802, 5.999], [6.762, 1.959, 12.197], [10.389, 5.257, 6.472], [1.142, 9.392, 11.505], [3.793, 6.082, 8.608], [10.262, 8.581, 11.722], [9.445, 3.584, 9.983], [7.631, 0.792, 11.442], [3.939, 5.173, 5.495], [8.042, 10.459, 7.986], [7.034, 8.044, 7.863], [0.086, 0.824, 7.922], [4.993, 6.322, 7.565], [9.786, 8.22, 6.357], [7.77, 4.099, 6.979], [8.202, 8.705, 10.127], [9.235, 4.966, 9.198], [5.18, 0.184, 9.842], [6.305, 4.276, 6.321], [5.329, 0.082, 6.602], [10.177, 2.458, 10.86], [7.97, 1.132, 6.874], [10.423, 5.112, 8.106], [2.39, 8.372, 11.687], [10.265, 9.129, 18.431], [2.719, 9.772, 14.473], [5.79, 7.109, 24.473], [2.583, 10.037, 17.286], [4.975, 9.407, 15.816], [9.781, 3.648, 20.839], [4.513, 0.063, 20.891], [0.248, 5.295, 18.329], [8.553, 1.857, 22.711], [1.833, 8.854, 24.1], [4.419, 0.106, 23.0], [2.737, 4.295, 17.246], [9.666, 3.607, 23.0], [0.614, 5.153, 20.3], [5.831, 5.352, 22.517], [2.348, 6.763, 15.688], [1.629, 3.241, 19.939], [10.25, 7.077, 20.679], [8.232, 7.103, 24.526], [2.98, 0.105, 24.524], [3.304, 5.356, 22.712], [2.389, 8.473, 19.646], [0.539, 7.107, 24.472], [4.164, 1.824, 18.871], [5.79, 3.605, 24.475], [0.582, 8.853, 22.515], [2.98, 3.605, 24.528], [1.832, 5.355, 24.099], [8.231, 0.104, 24.524], [7.085, 8.854, 24.101], [4.867, 7.27, 20.875], [1.833, 1.853, 24.1], [9.98, 1.488, 18.442], [0.581, 5.356, 22.513], [2.543, 5.636, 19.898], [6.11, 9.113, 20.435], [9.781, 0.044, 20.935], [3.303, 1.856, 22.711], [8.555, 8.854, 22.711], [8.552, 5.356, 22.71], [3.382, 3.783, 19.129], [6.9, 3.044, 19.335], [6.763, 6.982, 16.166], [4.303, 7.34, 17.291], [8.231, 3.606, 24.527], [5.831, 1.847, 22.518], [3.796, 7.074, 19.275], [0.58, 1.846, 22.516], [3.133, 8.6, 16.063], [7.981, 4.397, 15.539], [7.083, 1.853, 24.102], [0.512, 9.025, 20.288], [6.248, 8.583, 17.182], [9.618, 0.102, 16.921], [3.265, 10.467, 19.116], [0.158, 1.801, 20.288], [4.418, 3.606, 23.004], [5.754, 1.829, 20.341], [2.98, 7.105, 24.525], [5.831, 8.853, 22.517], [4.876, 9.227, 18.786], [9.669, 0.106, 22.998], [7.083, 5.355, 24.102], [3.303, 8.855, 22.71], [0.54, 3.607, 24.469], [4.418, 7.107, 23.001], [5.79, 0.106, 24.473], [0.539, 0.105, 24.472], [7.927, 9.599, 16.871], [1.094, 5.408, 16.416], [0.478, 4.171, 14.989], [9.669, 7.106, 22.998], [8.89, 1.745, 15.993], [9.113, 7.162, 18.155], [1.631, 0.38, 20.138], [4.866, 5.239, 18.702], [8.331, 6.344, 14.833], [4.615, 3.557, 20.869], [6.615, 5.189, 20.255], [4.826, 5.34, 16.384], [6.96, 7.921, 19.082], [4.124, 1.133, 15.33], [9.146, 3.135, 14.303], [1.981, 3.473, 13.355], [10.039, 6.692, 16.028], [8.595, 3.356, 17.678], [0.189, 10.133, 15.254], [4.265, 1.773, 13.197], [7.039, 0.296, 20.216]]}, "structure_after_r2SCAN": {"cell_angstrom": [10.5, 10.5, 30.0], "elements": "O O O O Si O O Si O O O Si O O Si O O Si O O O O O O O O O O Si O Si O Si O O Si O Si O O O O Si O Si O O Si O O Si Si Si O O Si O O O O O Si Si O Si Si O Si Si Si O O O O O O O O O O O Hf Hf O Hf Hf O O O O O O O O O O O O O Hf O Hf O Hf O O O Hf O O O O Hf O O O O O Hf O Hf O Hf Hf Hf Hf Hf Hf Hf Hf O O O Hf Hf O O Hf O O O Hf O Hf O Pb O O Sm O Pb Pb O Pb Sm Pb O Pb O O O", "tags": "10111101010011110011001101001001100010001001010101010111000000010100100111211111222121211122212122222212121112221111221211211111212212222222111211111111111111111", "positions_angstrom": [[1.037, 2.012, 10.02], [8.316, 8.392, 5.651], [4.998, 3.969, 11.913], [1.126, 0.115, 12.563], [1.444, 0.27, 14.172], [8.497, 4.948, 12.842], [6.318, 6.711, 5.473], [5.161, 2.328, 11.965], [1.421, 1.264, 5.726], [6.78, 0.317, 10.209], [6.534, 1.057, 6.151], [5.37, 5.598, 6.164], [4.606, 9.365, 10.556], [4.374, 5.038, 9.697], [8.689, 8.732, 11.657], [0.104, 3.004, 12.303], [9.181, 1.003, 5.793], [1.27, 0.757, 9.023], [8.013, 10.022, 12.384], [9.129, 1.287, 10.969], [0.269, 9.429, 5.927], [5.67, 9.144, 5.959], [8.099, 7.397, 12.381], [3.325, 7.431, 9.35], [2.613, 5.385, 7.767], [6.713, 5.634, 10.94], [7.86, 4.992, 8.329], [8.038, 2.604, 7.509], [5.143, 5.35, 11.078], [3.978, 0.631, 5.927], [2.709, 4.539, 6.383], [9.184, 6.057, 10.391], [3.735, 8.015, 10.819], [3.137, 3.019, 6.68], [5.168, 0.045, 8.225], [8.206, 8.943, 8.551], [1.266, 9.943, 9.953], [0.126, 0.5, 6.31], [1.202, 4.577, 5.791], [2.591, 0.856, 8.097], [1.743, 1.816, 14.537], [9.595, 8.329, 7.973], [6.825, 8.054, 6.234], [4.49, 6.777, 11.609], [2.78, 1.459, 6.596], [4.656, 1.579, 10.561], [8.992, 4.563, 5.989], [8.139, 5.902, 11.637], [10.44, 6.802, 5.999], [6.797, 1.98, 12.188], [10.389, 5.257, 6.472], [1.167, 9.415, 11.491], [3.793, 6.082, 8.608], [10.286, 8.608, 11.732], [9.421, 3.57, 9.951], [7.667, 0.819, 11.443], [3.939, 5.173, 5.495], [8.042, 10.459, 7.986], [7.034, 8.044, 7.863], [0.086, 0.824, 7.922], [4.993, 6.322, 7.565], [9.786, 8.22, 6.357], [7.77, 4.099, 6.979], [8.224, 8.731, 10.123], [9.235, 4.966, 9.198], [5.215, 0.205, 9.845], [6.305, 4.276, 6.321], [5.329, 0.082, 6.602], [10.217, 2.497, 10.842], [7.97, 1.132, 6.874], [10.423, 5.112, 8.106], [2.415, 8.395, 11.67], [10.435, 9.219, 18.344], [2.841, 9.955, 14.367], [6.023, 7.262, 24.332], [2.71, 10.197, 17.154], [5.11, 9.601, 15.699], [9.994, 3.79, 20.69], [4.715, 0.207, 20.739], [0.478, 5.474, 18.241], [8.785, 2.011, 22.569], [2.065, 9.008, 23.958], [4.652, 0.259, 22.858], [2.904, 4.436, 17.108], [9.899, 3.761, 22.858], [0.838, 5.291, 20.187], [6.064, 5.505, 22.376], [2.457, 6.94, 15.548], [1.853, 3.388, 19.812], [10.447, 7.223, 20.568], [8.465, 7.257, 24.384], [3.213, 0.258, 24.382], [3.536, 5.509, 22.57], [2.585, 8.613, 19.491], [0.772, 7.26, 24.33], [4.342, 1.962, 18.724], [6.023, 3.758, 24.333], [0.815, 9.007, 22.373], [3.213, 3.758, 24.386], [2.065, 5.508, 23.958], [8.464, 0.258, 24.382], [7.317, 9.007, 23.959], [5.057, 7.418, 20.73], [2.065, 2.006, 23.958], [10.23, 1.57, 18.334], [0.813, 5.509, 22.372], [2.773, 5.767, 19.788], [6.289, 9.254, 20.292], [9.999, 0.193, 20.798], [3.536, 2.01, 22.569], [8.787, 9.008, 22.569], [8.785, 5.509, 22.568], [3.578, 3.925, 18.968], [7.062, 3.142, 19.117], [6.819, 7.095, 16.032], [4.425, 7.493, 17.142], [8.464, 3.76, 24.385], [6.063, 2.0, 22.376], [3.983, 7.206, 19.135], [0.813, 2.0, 22.374], [3.266, 8.748, 15.936], [8.039, 4.475, 15.525], [7.316, 2.007, 23.96], [0.729, 9.166, 20.182], [6.383, 8.719, 17.042], [9.782, 0.164, 16.862], [3.447, 10.605, 18.979], [0.392, 1.942, 20.165], [4.65, 3.76, 22.862], [5.944, 1.952, 20.189], [3.213, 7.258, 24.383], [6.064, 9.006, 22.375], [5.056, 9.385, 18.627], [9.902, 0.259, 22.857], [7.316, 5.508, 23.96], [3.536, 9.008, 22.568], [0.773, 3.76, 24.328], [4.651, 7.26, 22.859], [6.023, 0.26, 24.331], [0.772, 0.259, 24.33], [8.12, 9.615, 16.748], [1.248, 5.575, 16.324], [0.545, 4.37, 14.891], [9.902, 7.259, 22.856], [8.933, 1.771, 16.011], [9.263, 7.282, 18.147], [1.856, 0.512, 20.05], [5.069, 5.388, 18.529], [8.489, 6.453, 14.759], [4.863, 3.722, 20.703], [6.788, 5.302, 20.1], [5.031, 5.477, 16.216], [7.088, 8.038, 18.929], [4.175, 1.287, 15.362], [9.194, 3.129, 14.261], [2.046, 3.62, 13.306], [10.195, 6.854, 16.025], [8.802, 3.443, 17.64], [0.302, 10.199, 15.163], [4.312, 1.843, 13.197], [7.229, 0.424, 20.033]]}, "notes_on_the_results": {"known_limit": "Where our DFT code holds a lanthanide's 4f shell in the core, it uses pslibrary's PAW files with an added f projector. That projector was set by agreement with VASP, so a repeat in VASP isn't wholly independent. "}, "run_times": ["melt and quench of 2 cells with the learned potential PET-MAD, 64 runs (161 atoms): 2,015 to 6,331 s each on 4 vCPUs (AMD EPYC, Intel Xeon).", "r²SCAN relaxation in our DFT code, 127 runs (161 atoms): 126 to 974 s each on 16 vCPUs (AMD EPYC, Intel Xeon).", "HSE06 single point in our DFT code, 4 runs (161 atoms): 677 to 1,255 s each on 16 vCPUs (AMD EPYC, Intel Xeon)."]}